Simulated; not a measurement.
{"formula": "W2MoS6", "space_group": "P-6m2", "property": "piezoelectric response", "method": {"name": "r²SCAN+rVV10, from the Berry phases and stresses of strained cells, the Born charges and the vibrations at Γ, at 0 K, with the response to a field in r²SCAN", "program": "dft", "known_error": "In our tests of r²SCAN on three crystals like wurtzite, d₃₃ was 2 to 20% from the measured one, and a soft crystal's coefficients, or those whose electrons' and atoms' parts largely cancel, can be much further off."}, "notes": ["The coefficients are the independent ones of one domain, in Voigt's notation, with x along a and y in the plane of a and b. e is for a held strain, and d for a free crystal. Both change sign in the inverted crystal.", "The values leave out spin–orbit coupling."], "caution": "Some of these results are doubtful; see the notes after them.", "values": {"largest_longitudinal_e_C_per_m2": null, "largest_longitudinal_d_pC_per_N": null, "largest_shear_d_pC_per_N": null, "size_of_hydrostatic_d_pC_per_N": null, "largest_longitudinal_g_mV_m_per_N": null, "largest_thickness_coupling_k2_percent": null, "largest_shear_thickness_coupling_k2_percent": null, "largest_clamped_film_e31f_C_per_m2": null, "largest_harvesting_figure_GPa": null, "e_C_per_m2": null, "d_pC_per_N": null}, "structure": {"cell": {"a": 3.17, "c": 19.291}, "sites": [["W", "2g", 0, 0, 0.3231], ["Mo", "1c", "1/3", "2/3", 0], ["S", "2g", 0, 0, 0.0807], ["S", "2h", "1/3", "2/3", 0.2421], ["S", "2h", "1/3", "2/3", 0.4041]], "relaxed_in": "r²SCAN+rVV10", "starting_structure": "a calculated one from the Alexandria database"}, "ground_state": {"method": "r²SCAN+rVV10", "program": "dft", "energy_above_hull_meV_per_atom": 8, "magnetic_order": "none"}, "notes_on_the_results": {"notes": ["No reliable coefficients were found. With the atoms free, the lowest eigenvalue of the elastic constants, which counts a shear's constant twice, is −347.6 GPa, and still −12.6 GPa with the vibrations and strains stiffened by their likely error, so in this method the structure is mechanically unstable. The lowest eigenvalue belongs to the strain ε₄, with x along a and y in the plane of a and b. What the strained cells gave in r²SCAN+rVV10 follows. Those numbers are for a cell that is held in this shape, and don't count as results. Elastic constants, with the atoms free and no field: C₁₁ = 241, C₁₂ = 57.4, C₁₃ = 7.9, C₃₃ = 43.2 and C₄₄ = −174 GPa. Piezoelectric stress coefficient, with x along a and y in the plane of a and b: e₂₂ = −0.05 C/m².", "The lowest vibration at Γ, at 4 cm⁻¹, is too near zero to tell whether the crystal would distort.", "The remaining notes are on the crystal's structure and ground state.", "At its size, the gap in r²SCAN+rVV10 is typically 20 to 40% too narrow, by our tests, and can be under half the real one."]}, "run_times": {"this_property": ["r²SCAN+rVV10 finite-difference Γ-point phonons with their ground state (9 atoms, 162 k-points): 26 s on 16 vCPUs (AMD EPYC).", "r²SCAN DFPT permittivity and Born charges with their ground state (9 atoms, 162 k-points, further k-points of its own for the field's response): 47 s on 16 vCPUs (Intel Xeon).", "r²SCAN+rVV10 single point with Berry-phase polarisation, 5 runs (9 atoms, 242 k-points): 18 to 42 s each on 4 vCPUs, summing to 2.1 min.", "Together these used 28 vCPU-minutes."]}}